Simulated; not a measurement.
{"formula": "SrAgGa", "space_group": "P-6m2", "property": "surface energy and work function", "of": {"face": "(1 0 -1 0)", "terminations": ["Ag, with Ga at 1.34 Å beneath it as cut", "Sr, with Ga at 1.34 Å beneath it as cut"]}, "method": {"name": "r²SCAN on a slab", "program": "dft", "known_error": "In our r²SCAN tests, work functions were 0.2 eV too low on average and up to 0.7 (37 faces of 16 crystals), and five elements' mean surface energies within 21% of measurement; compounds' are untested."}, "notes": ["The surface stress is rough: in our test on one face of a metal, it went from 0.8 to 1.9 N/m with the mesh and the thickness.", "The cut breaks 20.8 Sr–Ag (3.39 Å), 10.4 Sr–Ga (3.39 Å) and 5.2 Ag–Ga (2.67 Å) bonds per nm², for the two new faces together.", "The slab's two sides differ, so its energy and stress are their means, and any pair of numbers is in the order of the terminations.", "The slab is bare and stoichiometric. A learned potential (PET-OMat) chose its cut and starting positions, from which r²SCAN relaxed it, with its middle held. A reconstruction may have been missed, and no other thickness was tried."], "values": {"mean_surface_energy_J_per_m2": 0.91, "work_function_eV": [3.97, 2.58], "mean_tensile_surface_stress_averaged_over_directions_N_per_m": 0.4, "outer_atoms_move_out_from_slab_middle_A": [{"Ag": -0.2}, {"Sr": -0.15}]}, "structure": {"cell": {"a": 4.631, "c": 4.16}, "sites": [["Sr", "1a", 0, 0, 0], ["Ag", "1d", "1/3", "2/3", 0.5], ["Ga", "1f", "2/3", "1/3", 0.5]], "relaxed_in": "r²SCAN", "starting_structure": "a calculated one from the Alexandria database", "slab": {"atoms": 12, "thickness_A": 16.0, "surface_cell": {"a": 4.16, "b": 4.63, "gamma": 90.0}}}, "ground_state": {"method": "r²SCAN", "program": "dft", "energy_above_hull_meV_per_atom": 59, "magnetic_order": "none"}, "notes_on_the_results": {"notes": ["Another cut of this face gives 0.94 J/m², as the mean of its two sides.", "The remaining notes are on the crystal's structure and ground state.", "Another structure of this formula, one from Alexandria in space group C2/m, lies 16 meV per atom below the crystal."]}, "run_times": {"this_property": ["The learned potential PET-OMat, first guess at the structure, which DFT may not use (3 atoms): 8 s on 4 vCPUs (Intel Xeon).", "The learned potential PET-OMat, screening and relaxations of candidate slabs, 4 runs (at most 112 atoms): from 25 s (1 face) to 3.6 min (12 faces) on 16 vCPUs, summing to 6.2 min.", "r²SCAN relaxation in a fixed cell, 6 runs (cell with vacuum): from 9 s (12 atoms, 64 k-points, 4 steps) to 1.8 min (60 atoms, 18 k-points, 5 steps) on 16 vCPUs, summing to 7.0 min.", "r²SCAN single point, 7 runs: from 15 s (12 atoms, 156 k-points, cell with vacuum) to 2.2 min (60 atoms, 36 k-points, cell with vacuum) on 16 vCPUs, summing to 5.8 min.", "r²SCAN single point, 5 runs: from 19 s (3 atoms, 2,304 k-points) to 1.8 min (6 atoms, 1,428 k-points) on 4 vCPUs (Intel Xeon), summing to 5.8 min.", "Together these used 5.4 vCPU-hours.", "These runs were for 6 cuts of its faces together."]}}